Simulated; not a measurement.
{"material": "Pt₅Ga₃ on AlN(000-1)", "family": "contacts to nitride semiconductors", "design": {"semiconductor": "AlN", "face": "(000-1)", "contact": "Pt5Ga3"}, "name": "Pt₅Ga₃ on AlN(000-1)", "semiconductor": "AlN", "semiconductor_face": "(000-1)", "contact": "Pt5Ga3", "contact_structure": "relaxed from COD 1523253", "contact_space_group": "Cmmm", "spin": "none, so any magnetic order is left out", "terminating_element": null, "segregated_element": null, "method": "Periodic cells of alternating semiconductor and contact, each with two interfaces and its own orientation of the contact, which takes the strain. The learned potential PET-MAD chose each cell's endings and arrangement. Our DFT code then relaxed all but the semiconductor's middle in r²SCAN (PAW, 480 eV). A barrier joins r²SCAN's Fermi level to the bulk's HSE06 band edges through the electrostatic potential in that middle, with spin–orbit coupling in the valence edge. It is the named face's, and the interface energy is the mean of that face's and the opposite one's. The interface energy is against the bulk semiconductor and the strained contact, whose strain energy is the learned potential's, at the chemical potentials given, which are in the middle of any range that is left free, and against the pure element for any added atoms. That with no reservoir has each cell at the potentials that favour it least, of those that the two crystals allow. A relaxation has settled once its forces are under 0.12 eV/Å and the next step promises under 0.03 eV, or once they are under 0.35 eV/Å and two steps have gained under 0.03 eV.", "check_against_measurements": {"summary": "This method failed its comparison with measurements on such contacts. Against published electron barriers of 13 contacts on GaN and AlN, it was 1.16 eV off (root mean square), though studies of n-type and p-type layers differ by more than that among themselves. Within one study, the difference between two contacts was 1.00 eV off, which is worse than the 0.42 eV of predicting none. AlGaN₂, BN, most compounds and interface energies are unchecked. That comparison came before the search was made to favour stoichiometric faces, and a rerun of most of its cases was still worse than predicting none. The calculated gaps of GaN and AlN are 3.15 and 5.61 eV, against a measured 3.43 (Liu et al., MRS Proceedings) and 6.02 (Physical Review B 82, 075208, 2010). So these values are this method's, and aren't known to be a real contact's.", "properties": {}}, "notes": ["on this polar face the barrier is rough, as the potential's slope in the semiconductor's middle is followed in a straight line to the face", "every interface is clean and at 0 K; the search lets the outer 3 to 4 Å of each crystal mix, which for a reactive metal can take up most or all of the contact, as that may be only 11 Å thick", "the search is short and can miss the lowest arrangement, and the barriers have no image lowering or band bending", "the k-mesh is shifted to leave out the zone's centre, so states at a band's very edge aren't sampled; a negative barrier means that the Fermi level lies in the band, and its size is rough", "VASP supplied the band edges' small steps from the k-mesh to the true extrema, and the spin–orbit shift", "in choosing the cells, any more or less N than a stoichiometric face has was priced at whichever end of the semiconductor's range of chemical potentials favours it least", "the search could add or remove outer atoms, so the element that meets the contact needn't be the one that usually ends this face"], "electron_barrier_eV": 3.2, "hole_barrier_eV": 2.4, "hse06_band_gap_eV": 5.61, "interface_energy_J_per_m2": 1.58, "interface_energy_with_no_reservoir_J_per_m2": 1.65, "values_are": "means over the cells", "cells_without_a_result": 0, "barrier_standard_error_eV": 0.16, "barrier_standard_error_is": "from the 0.27 eV by which such a contact's cells usually scatter", "chemical_potentials_against_the_elements_eV": {"Al": -1.63, "N": -1.63, "Pt": -0.47, "Ga": -0.78}, "cells": [{"contact_face": "(111)", "contact_strains_percent": [4.5, -3.0], "area_angstrom2": 75.2, "formula": "Al81Ga24N81Pt38", "electron_barrier_eV": 3.11, "hole_barrier_eV": 2.5, "interface_energy_J_per_m2": 1.55, "rough_electron_barrier_at_the_opposite_face_eV": 3.29, "k_mesh": [4, 4, 1], "largest_force_eV_per_angstrom": 0.115, "relaxation_settled": true, "thickest_mixed_layer_angstrom": 0.0, "contact_atoms": 62, "contact_atoms_over_3.6_angstrom_from_the_semiconductors": 41, "structure_from_the_learned_potential": {"lattice_angstrom": [[6.212, 5.38, 0.0], [-4.659, 8.069, 0.0], [2.035, 3.1, 35.614]], "species": ["Pt", "Pt", "Pt", "Pt", "Pt", "Pt", "Ga", "Ga", "Pt", "Ga", "Ga", "Ga", "Ga", "Pt", "Pt", "Pt", "Pt", "Pt", "Pt", "Pt", "Pt", "Al", "Al", "Al", "Al", "Al", "Al", "Al", "Al", "Al", "N", "N", "N", "N", "N", "N", "N", "N", "N", "Al", "Al", "Al", "Al", "Al", "Al", "Al", "Al", "Al", "N", "N", "N", "N", "N", "N", "N", "N", "N", "Al", "Al", "Al", "Al", "Al", "Al", "Al", "Al", "Al", "N", "N", "N", "N", "N", "N", "N", "N", "N", "Al", "Al", "Al", "Al", "Al", "Al", "Al", "Al", "Al", "N", "N", "N", "N", "N", "N", "N", "N", "N", "Al", "Al", "Al", "Al", "Al", "Al", "Al", "Al", "Al", "N", "N", "N", "N", "N", "N", "N", "N", "N", "Al", "Al", "Al", "Al", "Al", "Al", "Al", "Al", "Al", "N", "N", "N", "N", "N", "N", "N", "N", "N", "Al", "Al", "Al", "Al", "Al", "Al", "Al", "Al", "Al", "N", "N", "N", "N", "N", "N", "N", "N", "N", "Al", "Al", "Al", "Al", "Al", "Al", "Al", "Al", "Al", "N", "N", "N", "N", "N", "N", "N", "N", "N", "Al", "Al", "Al", "Al", "Al", "Al", "Al", "Al", "Al", "N", "N", "N", "N", "N", "N", "N", "N", "N", "Ga", "Ga", "Ga", "Ga", "Ga", "Pt", "Pt", "Ga", "Pt", "Pt", "Pt", "Pt", "Pt", "Pt", "Pt", "Ga", "Ga", "Pt", "Pt", "Ga", "Ga", "Ga", "Ga", "Pt", "Pt", "Pt", "Pt", "Pt", "Pt", "Pt", "Pt", "Ga", "Ga", "Pt", "Pt", "Ga", "Ga", "Ga", "Ga", "Pt", "Pt"], "cartesian_positions_angstrom": [[2.372, 2.254, -15.649], [-0.388, 3.048, -15.636], [3.052, 8.918, -15.516], [0.435, 9.867, -15.425], [4.101, 6.091, -14.888], [-1.483, 7.525, -14.945], [0.435, 0.808, -14.673], [1.16, 7.378, -14.647], [0.083, 5.119, -13.797], [2.218, 11.349, -14.088], [2.576, 4.672, -13.429], [-1.783, 3.289, -13.334], [-1.122, 9.772, -13.21], [1.2, 2.716, -12.897], [-3.12, 8.053, -12.604], [2.574, 7.062, -12.539], [-2.192, 5.54, -12.474], [0.176, 11.926, -12.674], [1.483, 9.558, -12.463], [5.231, 6.506, -12.366], [-0.255, 7.451, -12.372], [1.521, 2.692, -10.387], [3.135, 5.424, -10.319], [-0.06, 5.445, -10.306], [1.525, 8.061, -10.302], [4.655, 8.016, -10.275], [-4.622, 8.067, -10.277], [0.07, 10.772, -10.328], [3.085, 10.71, -10.219], [-1.538, 8.049, -10.221], [-0.025, 3.623, -9.766], [3.106, 3.596, -9.801], [1.54, 6.244, -9.692], [-3.082, 8.99, -9.674], [3.116, 8.914, -9.655], [1.575, 11.67, -9.644], [-0.009, 8.996, -9.636], [4.671, 6.245, -9.615], [-1.581, 6.274, -9.597], [-0.004, 3.598, -7.8], [3.105, 3.589, -7.822], [1.549, 6.268, -7.761], [3.105, 8.947, -7.743], [-3.099, 8.977, -7.754], [1.555, 11.66, -7.737], [-0.001, 8.976, -7.734], [4.666, 6.267, -7.715], [-1.561, 6.274, -7.702], [1.551, 2.707, -7.212], [-0.012, 10.774, -7.182], [3.102, 5.368, -7.188], [0.001, 5.372, -7.174], [1.548, 8.058, -7.17], [-1.539, 2.69, -7.178], [-4.644, 8.072, -7.16], [3.097, 10.743, -7.158], [-1.555, 8.076, -7.158], [-3.11, 5.373, -5.258], [-1.553, 8.075, -5.258], [-0.006, 10.766, -5.272], [-1.546, 2.691, -5.268], [0.003, 5.374, -5.266], [1.553, 8.064, -5.265], [0.006, 0.001, -5.259], [1.554, 2.698, -5.287], [3.103, 5.373, -5.274], [1.55, 11.655, -4.682], [-3.105, 8.975, -4.684], [3.102, 3.586, -4.683], [3.107, 8.959, -4.682], [-1.553, 6.275, -4.686], [0.002, 8.969, -4.684], [4.657, 6.274, -4.69], [0.003, 3.584, -4.683], [1.553, 6.272, -4.684], [1.553, 11.656, -2.781], [-3.106, 8.966, -2.781], [3.106, 3.586, -2.781], [3.106, 8.966, -2.781], [-1.553, 6.276, -2.781], [0.0, 8.966, -2.781], [4.659, 6.276, -2.781], [0.0, 3.586, -2.781], [1.553, 6.276, -2.781], [-3.106, 5.38, -2.193], [-1.553, 8.069, -2.193], [0.0, 10.759, -2.193], [-1.553, 2.69, -2.193], [0.0, 5.38, -2.193], [1.553, 8.069, -2.193], [0.0, 0.0, -2.193], [1.553, 2.69, -2.193], [3.106, 5.38, -2.193], [-3.106, 5.38, -0.294], [-1.553, 8.069, -0.294], [0.0, 10.759, -0.294], [-1.553, 2.69, -0.294], [0.0, 5.38, -0.294], [1.553, 8.069, -0.294], [0.0, 0.0, -0.294], [1.553, 2.69, -0.294], [3.106, 5.38, -0.294], [1.553, 11.656, 0.294], [-3.106, 8.966, 0.294], [3.106, 3.586, 0.294], [3.106, 8.966, 0.294], [-1.553, 6.276, 0.294], [0.0, 8.966, 0.294], [4.659, 6.276, 0.294], [0.0, 3.586, 0.294], [1.553, 6.276, 0.294], [1.553, 11.656, 2.193], [-3.106, 8.966, 2.193], [3.106, 3.586, 2.193], [3.106, 8.966, 2.193], [-1.553, 6.276, 2.193], [0.0, 8.966, 2.193], [4.659, 6.276, 2.193], [0.0, 3.586, 2.193], [1.553, 6.276, 2.193], [-3.106, 5.38, 2.781], [-1.553, 8.069, 2.781], [0.0, 10.759, 2.781], [-1.553, 2.69, 2.781], [0.0, 5.38, 2.781], [1.553, 8.069, 2.781], [0.0, 0.0, 2.781], [1.553, 2.69, 2.781], [3.106, 5.38, 2.781], [-3.104, 5.377, 4.678], [-1.55, 8.065, 4.682], [0.006, 10.758, 4.68], [-1.554, 2.693, 4.681], [-0.003, 5.379, 4.676], [1.552, 8.071, 4.676], [0.003, -0.002, 4.677], [1.557, 2.69, 4.677], [3.105, 5.383, 4.676], [1.56, 11.652, 5.28], [-3.103, 8.964, 5.268], [3.112, 3.589, 5.268], [3.099, 8.967, 5.286], [-1.555, 6.27, 5.288], [0.001, 8.963, 5.284], [4.66, 6.276, 5.264], [0.002, 3.588, 5.273], [1.546, 6.28, 5.273], [4.659, 6.279, 7.152], [1.533, 6.283, 7.163], [3.12, 3.594, 7.157], [0.008, 3.588, 7.166], [-3.098, 8.962, 7.159], [3.095, 8.968, 7.184], [1.57, 11.654, 7.176], [-1.559, 6.264, 7.19], [-0.002, 8.961, 7.182], [-1.555, 2.695, 7.744], [1.573, 2.691, 7.744], [3.088, 5.397, 7.739], [-1.554, 8.06, 7.774], [6.214, 5.382, 7.753], [0.014, 10.761, 7.766], [3.106, 10.748, 7.826], [-0.001, 5.373, 7.796], [1.546, 8.062, 7.813], [4.66, 8.057, 9.618], [1.599, 2.683, 9.623], [3.072, 5.431, 9.614], [-1.565, 8.041, 9.673], [0.036, 10.774, 9.649], [0.004, 0.02, 9.645], [-3.087, 5.372, 9.754], [1.527, 8.055, 9.715], [-0.026, 5.358, 9.702], [0.021, 3.535, 10.202], [-3.095, 8.978, 10.204], [3.11, 8.921, 10.29], [4.632, 6.274, 10.16], [3.142, 3.633, 10.172], [-0.022, 8.992, 10.246], [1.568, 11.682, 10.279], [-1.54, 6.269, 10.3], [1.513, 6.253, 10.339], [0.152, 2.994, 12.06], [3.456, 4.096, 11.998], [3.273, 8.552, 12.196], [-0.444, 8.902, 12.148], [1.711, 12.092, 12.206], [-3.175, 8.898, 12.378], [4.778, 6.297, 12.305], [1.149, 6.097, 12.314], [-1.477, 6.614, 12.537], [1.737, 4.002, 13.679], [-0.098, 10.83, 13.772], [2.637, 10.447, 13.756], [-1.011, 4.251, 13.836], [1.229, 8.079, 13.812], [-0.213, 1.665, 14.635], [-2.179, 9.695, 14.571], [3.579, 8.046, 14.96], [-3.118, 7.43, 14.99], [2.055, 6.049, 15.482], [-0.646, 6.762, 14.964], [4.354, 5.209, 14.642], [0.471, 3.985, 16.05], [1.386, 10.644, 15.981], [-2.172, 5.045, 16.314], [3.184, 3.603, 16.23], [2.114, 8.339, 17.086], [1.369, 1.517, 16.926], [4.929, 7.725, 17.152], [-0.515, 9.012, 16.436], [0.07, 6.435, 17.444], [0.994, 12.966, 16.986], [-2.47, 7.316, 17.692], [3.108, 5.956, 17.796], [2.354, 10.687, 18.517], [1.584, 3.81, 18.476], [-1.128, 4.539, 18.578], [-0.272, 11.348, 18.427], [0.114, 1.704, 19.31], [0.838, 8.452, 19.335], [3.715, 8.104, 19.622], [-1.596, 9.334, 19.122]]}, "structure_relaxed_in_r2scan": {"lattice_angstrom": [[6.212, 5.38, 0.0], [-4.659, 8.069, 0.0], [1.95, 3.083, 35.65]], "species": ["Pt", "Pt", "Pt", "Pt", "Pt", "Pt", "Ga", "Ga", "Pt", "Ga", "Ga", "Ga", "Ga", "Pt", "Pt", "Pt", "Pt", "Pt", "Pt", "Pt", "Pt", "Al", "Al", "Al", "Al", "Al", "Al", "Al", "Al", "Al", "N", "N", "N", "N", "N", "N", "N", "N", "N", "Al", "Al", "Al", "Al", "Al", "Al", "Al", "Al", "Al", "N", "N", "N", "N", "N", "N", "N", "N", "N", "Al", "Al", "Al", "Al", "Al", "Al", "Al", "Al", "Al", "N", "N", "N", "N", "N", "N", "N", "N", "N", "Al", "Al", "Al", "Al", "Al", "Al", "Al", "Al", "Al", "N", "N", "N", "N", "N", "N", "N", "N", "N", "Al", "Al", "Al", "Al", "Al", "Al", "Al", "Al", "Al", "N", "N", "N", "N", "N", "N", "N", "N", "N", "Al", "Al", "Al", "Al", "Al", "Al", "Al", "Al", "Al", "N", "N", "N", "N", "N", "N", "N", "N", "N", "Al", "Al", "Al", "Al", "Al", "Al", "Al", "Al", "Al", "N", "N", "N", "N", "N", "N", "N", "N", "N", "Al", "Al", "Al", "Al", "Al", "Al", "Al", "Al", "Al", "N", "N", "N", "N", "N", "N", "N", "N", "N", "Al", "Al", "Al", "Al", "Al", "Al", "Al", "Al", "Al", "N", "N", "N", "N", "N", "N", "N", "N", "N", "Ga", "Ga", "Ga", "Ga", "Ga", "Pt", "Pt", "Ga", "Pt", "Pt", "Pt", "Pt", "Pt", "Pt", "Pt", "Ga", "Ga", "Pt", "Pt", "Ga", "Ga", "Ga", "Ga", "Pt", "Pt", "Pt", "Pt", "Pt", "Pt", "Pt", "Pt", "Ga", "Ga", "Pt", "Pt", "Ga", "Ga", "Ga", "Ga", "Pt", "Pt"], "cartesian_positions_angstrom": [[2.32, 2.12, -15.651], [-0.379, 3.05, -15.643], [3.007, 8.916, -15.554], [0.383, 9.827, -15.456], [4.093, 6.173, -14.951], [-1.422, 7.449, -14.985], [0.412, 0.777, -14.658], [1.183, 7.328, -14.668], [0.138, 5.098, -13.802], [2.214, 11.438, -13.957], [2.602, 4.714, -13.458], [-1.729, 3.272, -13.367], [-1.059, 9.727, -13.244], [1.29, 2.732, -12.873], [-2.968, 8.103, -12.602], [2.668, 7.073, -12.523], [-2.115, 5.534, -12.496], [0.098, 11.873, -12.657], [1.555, 9.558, -12.494], [5.342, 6.458, -12.401], [-0.161, 7.444, -12.387], [1.524, 2.698, -10.383], [3.11, 5.438, -10.294], [-0.071, 5.441, -10.322], [1.516, 8.069, -10.327], [4.637, 8.008, -10.279], [-4.62, 8.079, -10.265], [0.056, 10.786, -10.322], [3.084, 10.703, -10.265], [-1.541, 8.052, -10.23], [-0.038, 3.614, -9.757], [3.096, 3.61, -9.767], [1.515, 6.249, -9.67], [-3.086, 9.0, -9.654], [3.107, 8.918, -9.645], [1.582, 11.673, -9.652], [-0.019, 9.01, -9.634], [4.665, 6.245, -9.607], [-1.592, 6.275, -9.601], [-0.01, 3.597, -7.815], [3.1, 3.594, -7.825], [1.537, 6.27, -7.769], [3.101, 8.95, -7.757], [-3.1, 8.979, -7.758], [1.556, 11.66, -7.756], [-0.005, 8.979, -7.75], [4.662, 6.269, -7.723], [-1.566, 6.272, -7.722], [1.547, 2.71, -7.199], [-0.013, 10.779, -7.178], [3.096, 5.375, -7.178], [-0.008, 5.371, -7.166], [1.543, 8.062, -7.166], [-1.544, 2.691, -7.171], [-4.647, 8.072, -7.157], [3.093, 10.745, -7.154], [-1.556, 8.074, -7.154], [-3.112, 5.374, -5.263], [-1.554, 8.073, -5.263], [-0.008, 10.767, -5.277], [-1.549, 2.693, -5.272], [-0.002, 5.374, -5.271], [1.55, 8.066, -5.27], [0.004, 0.001, -5.264], [1.551, 2.699, -5.289], [3.1, 5.375, -5.276], [1.549, 11.656, -4.676], [-3.106, 8.975, -4.68], [3.101, 3.587, -4.679], [3.105, 8.961, -4.677], [-1.556, 6.276, -4.678], [0.0, 8.972, -4.68], [4.656, 6.275, -4.684], [0.001, 3.585, -4.676], [1.55, 6.274, -4.678], [1.553, 11.656, -2.781], [-3.106, 8.966, -2.781], [3.106, 3.586, -2.781], [3.106, 8.966, -2.781], [-1.553, 6.276, -2.781], [0.0, 8.966, -2.781], [4.659, 6.276, -2.781], [0.0, 3.586, -2.781], [1.553, 6.276, -2.781], [-3.106, 5.38, -2.193], [-1.553, 8.069, -2.193], [0.0, 10.759, -2.193], [-1.553, 2.69, -2.193], [0.0, 5.38, -2.193], [1.553, 8.069, -2.193], [0.0, 0.0, -2.193], [1.553, 2.69, -2.193], [3.106, 5.38, -2.193], [-3.106, 5.38, -0.294], [-1.553, 8.069, -0.294], [0.0, 10.759, -0.294], [-1.553, 2.69, -0.294], [0.0, 5.38, -0.294], [1.553, 8.069, -0.294], [0.0, 0.0, -0.294], [1.553, 2.69, -0.294], [3.106, 5.38, -0.294], [1.553, 11.656, 0.294], [-3.106, 8.966, 0.294], [3.106, 3.586, 0.294], [3.106, 8.966, 0.294], [-1.553, 6.276, 0.294], [0.0, 8.966, 0.294], [4.659, 6.276, 0.294], [0.0, 3.586, 0.294], [1.553, 6.276, 0.294], [1.553, 11.656, 2.193], [-3.106, 8.966, 2.193], [3.106, 3.586, 2.193], [3.106, 8.966, 2.193], [-1.553, 6.276, 2.193], [0.0, 8.966, 2.193], [4.659, 6.276, 2.193], [0.0, 3.586, 2.193], [1.553, 6.276, 2.193], [-3.106, 5.38, 2.781], [-1.553, 8.069, 2.781], [0.0, 10.759, 2.781], [-1.553, 2.69, 2.781], [0.0, 5.38, 2.781], [1.553, 8.069, 2.781], [0.0, 0.0, 2.781], [1.553, 2.69, 2.781], [3.106, 5.38, 2.781], [-3.1, 5.38, 4.682], [-1.546, 8.067, 4.687], [0.01, 10.76, 4.683], [-1.55, 2.695, 4.684], [0.0, 5.382, 4.68], [1.555, 8.074, 4.679], [0.008, 0.002, 4.681], [1.561, 2.693, 4.68], [3.109, 5.385, 4.68], [1.565, 11.657, 5.27], [-3.097, 8.969, 5.262], [3.117, 3.592, 5.261], [3.104, 8.969, 5.278], [-1.55, 6.272, 5.283], [0.007, 8.967, 5.277], [4.665, 6.28, 5.258], [0.007, 3.591, 5.267], [1.55, 6.284, 5.266], [4.67, 6.286, 7.153], [1.543, 6.287, 7.163], [3.128, 3.6, 7.158], [0.017, 3.595, 7.168], [-3.085, 8.969, 7.162], [3.103, 8.973, 7.185], [1.581, 11.66, 7.172], [-1.548, 6.269, 7.196], [0.009, 8.967, 7.183], [-1.545, 2.701, 7.734], [1.581, 2.699, 7.731], [3.102, 5.403, 7.72], [-1.541, 8.067, 7.754], [6.225, 5.389, 7.731], [0.025, 10.77, 7.749], [3.113, 10.754, 7.807], [0.012, 5.377, 7.78], [1.557, 8.066, 7.8], [4.669, 8.064, 9.62], [1.612, 2.691, 9.623], [3.095, 5.438, 9.603], [-1.554, 8.042, 9.671], [0.054, 10.786, 9.642], [0.022, 0.036, 9.633], [-3.072, 5.392, 9.749], [1.536, 8.06, 9.716], [-0.021, 5.371, 9.702], [0.031, 3.543, 10.191], [-3.077, 8.986, 10.173], [3.12, 8.935, 10.274], [4.656, 6.284, 10.138], [3.16, 3.642, 10.15], [-0.009, 9.005, 10.228], [1.584, 11.702, 10.258], [-1.53, 6.281, 10.266], [1.536, 6.254, 10.311], [0.121, 3.012, 12.05], [3.459, 4.094, 11.981], [3.252, 8.674, 12.196], [-0.426, 8.937, 12.127], [1.737, 12.15, 12.183], [-3.099, 8.997, 12.377], [4.807, 6.25, 12.3], [1.219, 6.068, 12.29], [-1.288, 6.614, 12.612], [1.744, 3.951, 13.647], [-0.149, 10.839, 13.775], [2.629, 10.525, 13.737], [-1.053, 4.172, 13.865], [1.231, 8.06, 13.754], [-0.168, 1.599, 14.641], [-2.182, 9.599, 14.646], [3.502, 8.035, 14.998], [-3.276, 7.384, 15.263], [2.033, 6.015, 15.488], [-0.733, 6.773, 15.014], [4.326, 5.221, 14.677], [0.468, 3.953, 16.036], [1.348, 10.648, 15.988], [-2.239, 4.967, 16.31], [3.173, 3.554, 16.212], [2.078, 8.24, 17.213], [1.319, 1.486, 16.994], [4.918, 7.731, 17.129], [-0.533, 8.987, 16.519], [0.015, 6.367, 17.432], [0.852, 13.009, 17.188], [-2.479, 7.267, 17.76], [3.079, 5.911, 17.815], [2.265, 10.654, 18.496], [1.533, 3.827, 18.464], [-1.261, 4.514, 18.574], [-0.39, 11.225, 18.445], [0.034, 1.691, 19.36], [0.674, 8.392, 19.362], [3.725, 7.96, 19.657], [-1.801, 9.334, 19.281]]}}, {"contact_face": "(010)", "contact_strains_percent": [3.8, -5.0], "area_angstrom2": 58.5, "formula": "Al63Ga24N63Pt39", "electron_barrier_eV": 3.17, "hole_barrier_eV": 2.44, "interface_energy_J_per_m2": 1.42, "rough_electron_barrier_at_the_opposite_face_eV": 3.23, "k_mesh": [4, 4, 1], "largest_force_eV_per_angstrom": 0.104, "relaxation_settled": true, "thickest_mixed_layer_angstrom": 0.0, "contact_atoms": 63, "contact_atoms_over_3.6_angstrom_from_the_semiconductors": 48, "structure_from_the_learned_potential": {"lattice_angstrom": [[6.212, 5.38, 0.0], [-7.765, 2.69, 0.0], [5.255, 0.978, 39.113]], "species": ["Ga", "Ga", "Pt", "Pt", "Pt", "Pt", "Ga", "Ga", "Ga", "Ga", "Pt", "Pt", "Pt", "Pt", "Pt", "Pt", "Al", "Al", "Al", "Al", "Al", "Al", "Al", "N", "N", "N", "N", "N", "N", "N", "Al", "Al", "Al", "Al", "Al", "Al", "Al", "N", "N", "N", "N", "N", "N", "N", "Al", "Al", "Al", "Al", "Al", "Al", "Al", "N", "N", "N", "N", "N", "N", "N", "Al", "Al", "Al", "Al", "Al", "Al", "Al", "N", "N", "N", "N", "N", "N", "N", "Al", "Al", "Al", "Al", "Al", "Al", "Al", "N", "N", "N", "N", "N", "N", "N", "Al", "Al", "Al", "Al", "Al", "Al", "Al", "N", "N", "N", "N", "N", "N", "N", "Al", "Al", "Al", "Al", "Al", "Al", "Al", "N", "N", "N", "N", "N", "N", "N", "Al", "Al", "Al", "Al", "Al", "Al", "Al", "N", "N", "N", "N", "N", "N", "N", "Al", "Al", "Al", "Al", "Al", "Al", "Al", "N", "N", "N", "N", "N", "N", "N", "Ga", "Ga", "Ga", "Pt", "Pt", "Pt", "Ga", "Pt", "Pt", "Pt", "Pt", "Pt", "Ga", "Ga", "Pt", "Ga", "Ga", "Pt", "Pt", "Pt", "Pt", "Ga", "Ga", "Ga", "Ga", "Pt", "Pt", "Pt", "Pt", "Pt", "Pt", "Ga", "Ga", "Pt", "Pt", "Pt", "Pt", "Ga", "Ga", "Ga", "Ga", "Pt", "Pt", "Pt", "Pt", "Pt", "Pt"], "cartesian_positions_angstrom": [[-4.008, 2.681, -14.958], [-1.022, 5.357, -14.935], [-3.808, 5.516, -14.702], [-1.236, 2.538, -14.725], [-7.006, 2.782, -14.688], [2.026, 5.145, -14.598], [1.347, 2.663, -14.191], [4.498, 5.38, -14.008], [-2.558, 4.049, -12.814], [0.621, 6.661, -12.835], [-5.07, 3.706, -12.72], [-0.042, 4.271, -12.653], [-3.037, 1.599, -12.566], [-1.963, 6.493, -12.556], [2.893, 3.899, -12.258], [-0.139, 1.446, -12.366], [1.479, 2.621, -10.379], [-1.502, 2.599, -10.34], [-4.612, 2.72, -10.314], [0.008, 0.017, -10.266], [3.079, 5.453, -10.272], [-3.075, 5.436, -10.282], [-0.025, 5.329, -10.232], [-3.043, 3.614, -9.735], [1.509, 6.297, -9.689], [-6.176, 3.566, -9.652], [3.073, 3.579, -9.76], [-0.003, 3.55, -9.643], [-1.567, 0.858, -9.61], [-1.534, 6.288, -9.632], [-3.087, 3.59, -7.786], [-6.199, 3.585, -7.748], [1.54, 6.284, -7.758], [3.087, 3.587, -7.779], [-0.001, 3.572, -7.738], [-1.555, 0.892, -7.72], [-1.55, 6.286, -7.723], [-4.639, 2.694, -7.186], [-3.12, 5.386, -7.204], [-1.558, 2.689, -7.165], [3.09, 5.37, -7.189], [-0.001, 5.374, -7.173], [1.56, 2.687, -7.176], [0.009, 0.006, -7.158], [-4.651, 2.691, -5.273], [-3.111, 5.38, -5.276], [-1.556, 2.692, -5.262], [0.002, 5.378, -5.264], [0.004, 0.002, -5.258], [1.557, 2.689, -5.266], [3.101, 5.375, -5.271], [-6.207, 3.586, -4.686], [3.106, 3.586, -4.687], [-3.106, 3.592, -4.686], [-1.556, 6.273, -4.691], [-1.557, 0.894, -4.689], [0.002, 3.584, -4.686], [1.553, 6.276, -4.688], [-6.212, 3.586, -2.781], [3.106, 3.586, -2.781], [-3.106, 3.586, -2.781], [-1.553, 6.276, -2.781], [-1.553, 0.897, -2.781], [0.0, 3.586, -2.781], [1.553, 6.276, -2.781], [-4.659, 2.69, -2.193], [-3.106, 5.38, -2.193], [-1.553, 2.69, -2.193], [0.0, 5.38, -2.193], [0.0, 0.0, -2.193], [1.553, 2.69, -2.193], [3.106, 5.38, -2.193], [-4.659, 2.69, -0.294], [-3.106, 5.38, -0.294], [-1.553, 2.69, -0.294], [0.0, 5.38, -0.294], [0.0, 0.0, -0.294], [1.553, 2.69, -0.294], [3.106, 5.38, -0.294], [-6.212, 3.586, 0.294], [3.106, 3.586, 0.294], [-3.106, 3.586, 0.294], [-1.553, 6.276, 0.294], [-1.553, 0.897, 0.294], [0.0, 3.586, 0.294], [1.553, 6.276, 0.294], [-6.212, 3.586, 2.193], [3.106, 3.586, 2.193], [-3.106, 3.586, 2.193], [-1.553, 6.276, 2.193], [-1.553, 0.897, 2.193], [0.0, 3.586, 2.193], [1.553, 6.276, 2.193], [-4.659, 2.69, 2.781], [-3.106, 5.38, 2.781], [-1.553, 2.69, 2.781], [0.0, 5.38, 2.781], [0.0, 0.0, 2.781], [1.553, 2.69, 2.781], [3.106, 5.38, 2.781], [-4.657, 2.69, 4.684], [-3.103, 5.379, 4.68], [-1.553, 2.69, 4.674], [0.0, 5.378, 4.68], [-0.001, 0.002, 4.678], [1.554, 2.69, 4.682], [3.109, 5.378, 4.679], [-6.216, 3.586, 5.273], [3.11, 3.585, 5.278], [-3.1, 3.586, 5.28], [-1.552, 6.28, 5.273], [-1.554, 0.902, 5.279], [-0.005, 3.583, 5.277], [1.555, 6.271, 5.27], [-1.552, 6.281, 7.166], [1.558, 6.267, 7.164], [-6.22, 3.588, 7.168], [-0.006, 3.579, 7.172], [-1.56, 0.905, 7.174], [-3.096, 3.587, 7.179], [3.115, 3.588, 7.178], [-4.659, 2.688, 7.732], [1.552, 2.694, 7.755], [-0.004, 5.372, 7.754], [-3.089, 5.379, 7.776], [3.114, 5.383, 7.775], [6.194, 5.383, 7.779], [-1.551, 2.687, 7.825], [-4.678, 2.667, 9.608], [0.023, 5.362, 9.639], [1.57, 2.684, 9.648], [-3.084, 5.391, 9.676], [-0.029, 0.026, 9.675], [3.104, 5.375, 9.686], [-1.55, 2.691, 9.743], [3.131, 3.576, 10.181], [-6.22, 3.573, 10.151], [1.551, 6.276, 10.163], [-3.134, 3.59, 10.241], [-1.518, 6.282, 10.247], [0.02, 3.584, 10.287], [-1.58, 0.904, 10.357], [-3.782, 3.753, 12.039], [-0.972, 6.606, 12.063], [0.544, 3.669, 12.195], [3.156, 3.499, 12.319], [1.514, 6.085, 12.311], [-6.291, 3.71, 12.289], [-1.918, 0.826, 12.322], [-3.112, 2.502, 14.03], [-2.183, 7.486, 14.013], [-0.315, 2.251, 14.065], [-0.264, 5.18, 14.305], [2.728, 5.029, 14.49], [-5.686, 2.26, 14.281], [-2.785, 5.035, 14.207], [-5.294, 4.786, 14.661], [-1.906, 0.974, 15.93], [1.078, 3.706, 15.966], [0.641, 0.784, 16.327], [4.094, 3.634, 16.376], [-1.572, 3.563, 16.26], [1.535, 6.538, 16.371], [-1.113, 6.287, 16.627], [-4.219, 3.676, 16.703], [-0.349, 2.264, 18.261], [2.761, 4.986, 18.246], [5.28, 5.151, 18.451], [2.165, 2.533, 18.314], [-2.864, 2.057, 18.382], [0.239, 4.756, 18.279], [-2.63, 4.909, 18.47], [-5.815, 2.37, 18.494], [-4.24, 3.653, 20.09], [-1.103, 6.291, 20.108], [-1.325, 3.471, 20.41], [1.613, 6.23, 20.364], [3.879, 3.663, 20.405], [0.682, 1.092, 20.432], [-1.923, 0.907, 20.712], [1.244, 3.651, 20.715], [-2.691, 4.97, 22.338], [-5.784, 2.296, 22.328], [-3.252, 2.502, 22.293], [-0.166, 5.171, 22.392], [-5.229, 4.771, 22.371], [-2.084, 7.454, 22.404], [2.754, 5.012, 22.519], [-0.329, 2.243, 22.72]]}, "structure_relaxed_in_r2scan": {"lattice_angstrom": [[6.212, 5.38, 0.0], [-7.765, 2.69, 0.0], [5.252, 0.988, 39.087]], "species": ["Ga", "Ga", "Pt", "Pt", "Pt", "Pt", "Ga", "Ga", "Ga", "Ga", "Pt", "Pt", "Pt", "Pt", "Pt", "Pt", "Al", "Al", "Al", "Al", "Al", "Al", "Al", "N", "N", "N", "N", "N", "N", "N", "Al", "Al", "Al", "Al", "Al", "Al", "Al", "N", "N", "N", "N", "N", "N", "N", "Al", "Al", "Al", "Al", "Al", "Al", "Al", "N", "N", "N", "N", "N", "N", "N", "Al", "Al", "Al", "Al", "Al", "Al", "Al", "N", "N", "N", "N", "N", "N", "N", "Al", "Al", "Al", "Al", "Al", "Al", "Al", "N", "N", "N", "N", "N", "N", "N", "Al", "Al", "Al", "Al", "Al", "Al", "Al", "N", "N", "N", "N", "N", "N", "N", "Al", "Al", "Al", "Al", "Al", "Al", "Al", "N", "N", "N", "N", "N", "N", "N", "Al", "Al", "Al", "Al", "Al", "Al", "Al", "N", "N", "N", "N", "N", "N", "N", "Al", "Al", "Al", "Al", "Al", "Al", "Al", "N", "N", "N", "N", "N", "N", "N", "Ga", "Ga", "Ga", "Pt", "Pt", "Pt", "Ga", "Pt", "Pt", "Pt", "Pt", "Pt", "Ga", "Ga", "Pt", "Ga", "Ga", "Pt", "Pt", "Pt", "Pt", "Ga", "Ga", "Ga", "Ga", "Pt", "Pt", "Pt", "Pt", "Pt", "Pt", "Ga", "Ga", "Pt", "Pt", "Pt", "Pt", "Ga", "Ga", "Ga", "Ga", "Pt", "Pt", "Pt", "Pt", "Pt", "Pt"], "cartesian_positions_angstrom": [[-4.049, 2.668, -14.982], [-1.031, 5.344, -14.948], [-3.81, 5.543, -14.724], [-1.272, 2.527, -14.755], [-6.997, 2.775, -14.735], [1.977, 5.106, -14.628], [1.321, 2.633, -14.166], [4.49, 5.383, -13.988], [-2.556, 4.024, -12.826], [0.608, 6.667, -12.844], [-5.051, 3.708, -12.741], [-0.046, 4.276, -12.649], [-3.066, 1.575, -12.575], [-1.961, 6.47, -12.596], [2.896, 3.899, -12.283], [-0.164, 1.44, -12.394], [1.465, 2.61, -10.395], [-1.484, 2.585, -10.349], [-4.62, 2.724, -10.318], [0.002, 0.031, -10.274], [3.082, 5.47, -10.298], [-3.063, 5.437, -10.286], [-0.024, 5.325, -10.226], [-3.037, 3.609, -9.738], [1.509, 6.297, -9.68], [-6.177, 3.565, -9.636], [3.074, 3.582, -9.777], [0.001, 3.548, -9.622], [-1.573, 0.852, -9.585], [-1.53, 6.295, -9.622], [-3.082, 3.59, -7.806], [-6.198, 3.584, -7.757], [1.541, 6.284, -7.771], [3.086, 3.588, -7.803], [-0.0, 3.572, -7.744], [-1.556, 0.89, -7.724], [-1.549, 6.29, -7.738], [-4.634, 2.694, -7.18], [-3.121, 5.387, -7.201], [-1.558, 2.691, -7.155], [3.087, 5.367, -7.178], [-0.001, 5.377, -7.163], [1.563, 2.689, -7.169], [0.01, 0.007, -7.144], [-4.649, 2.692, -5.279], [-3.113, 5.38, -5.285], [-1.557, 2.693, -5.265], [0.001, 5.379, -5.268], [0.004, 0.002, -5.258], [1.559, 2.69, -5.271], [3.099, 5.374, -5.275], [-6.205, 3.586, -4.678], [3.107, 3.586, -4.678], [-3.106, 3.593, -4.678], [-1.557, 6.273, -4.683], [-1.558, 0.895, -4.681], [0.003, 3.584, -4.679], [1.553, 6.279, -4.68], [-6.212, 3.586, -2.781], [3.106, 3.586, -2.781], [-3.106, 3.586, -2.781], [-1.553, 6.276, -2.781], [-1.553, 0.897, -2.781], [0.0, 3.586, -2.781], [1.553, 6.276, -2.781], [-4.659, 2.69, -2.193], [-3.106, 5.38, -2.193], [-1.553, 2.69, -2.193], [0.0, 5.38, -2.193], [0.0, 0.0, -2.193], [1.553, 2.69, -2.193], [3.106, 5.38, -2.193], [-4.659, 2.69, -0.294], [-3.106, 5.38, -0.294], [-1.553, 2.69, -0.294], [0.0, 5.38, -0.294], [0.0, 0.0, -0.294], [1.553, 2.69, -0.294], [3.106, 5.38, -0.294], [-6.212, 3.586, 0.294], [3.106, 3.586, 0.294], [-3.106, 3.586, 0.294], [-1.553, 6.276, 0.294], [-1.553, 0.897, 0.294], [0.0, 3.586, 0.294], [1.553, 6.276, 0.294], [-6.212, 3.586, 2.193], [3.106, 3.586, 2.193], [-3.106, 3.586, 2.193], [-1.553, 6.276, 2.193], [-1.553, 0.897, 2.193], [0.0, 3.586, 2.193], [1.553, 6.276, 2.193], [-4.659, 2.69, 2.781], [-3.106, 5.38, 2.781], [-1.553, 2.69, 2.781], [0.0, 5.38, 2.781], [0.0, 0.0, 2.781], [1.553, 2.69, 2.781], [3.106, 5.38, 2.781], [-4.654, 2.691, 4.688], [-3.1, 5.38, 4.683], [-1.55, 2.693, 4.677], [0.003, 5.38, 4.683], [0.002, 0.004, 4.681], [1.557, 2.692, 4.687], [3.112, 5.38, 4.683], [-6.211, 3.587, 5.268], [3.115, 3.587, 5.274], [-3.096, 3.588, 5.276], [-1.549, 6.282, 5.267], [-1.55, 0.905, 5.272], [-0.001, 3.585, 5.272], [1.558, 6.273, 5.265], [-1.546, 6.284, 7.167], [1.566, 6.271, 7.166], [-6.213, 3.591, 7.171], [0.0, 3.583, 7.175], [-1.552, 0.91, 7.175], [-3.087, 3.589, 7.183], [3.126, 3.59, 7.181], [-4.651, 2.692, 7.724], [1.562, 2.698, 7.74], [0.004, 5.378, 7.742], [-3.079, 5.38, 7.77], [3.123, 5.386, 7.761], [6.2, 5.386, 7.766], [-1.544, 2.691, 7.817], [-4.672, 2.672, 9.611], [0.036, 5.37, 9.637], [1.584, 2.69, 9.64], [-3.071, 5.396, 9.684], [-0.02, 0.032, 9.672], [3.117, 5.383, 9.679], [-1.539, 2.696, 9.752], [3.144, 3.587, 10.158], [-6.215, 3.585, 10.132], [1.566, 6.278, 10.148], [-3.128, 3.594, 10.241], [-1.502, 6.292, 10.246], [0.038, 3.593, 10.263], [-1.569, 0.906, 10.347], [-3.796, 3.739, 12.049], [-0.965, 6.627, 12.069], [0.584, 3.686, 12.173], [3.217, 3.495, 12.3], [1.506, 6.105, 12.308], [-6.287, 3.701, 12.274], [-1.9, 0.816, 12.318], [-3.174, 2.481, 14.061], [-2.194, 7.455, 14.031], [-0.359, 2.271, 13.982], [-0.264, 5.165, 14.29], [2.736, 4.99, 14.443], [-5.749, 2.268, 14.298], [-2.776, 4.997, 14.232], [-5.298, 4.782, 14.624], [-1.908, 0.967, 15.88], [1.05, 3.672, 15.938], [0.615, 0.836, 16.328], [4.082, 3.648, 16.367], [-1.58, 3.522, 16.265], [1.521, 6.468, 16.328], [-1.125, 6.298, 16.616], [-4.238, 3.648, 16.665], [-0.387, 2.256, 18.275], [2.737, 4.969, 18.231], [5.281, 5.171, 18.434], [2.148, 2.54, 18.263], [-2.924, 2.025, 18.351], [0.188, 4.715, 18.257], [-2.677, 4.904, 18.428], [-5.814, 2.354, 18.423], [-4.275, 3.654, 20.051], [-1.127, 6.286, 20.05], [-1.394, 3.488, 20.363], [1.584, 6.198, 20.31], [3.812, 3.668, 20.353], [0.711, 1.063, 20.381], [-1.932, 0.912, 20.697], [1.19, 3.626, 20.718], [-2.72, 4.962, 22.31], [-5.816, 2.292, 22.302], [-3.282, 2.51, 22.236], [-0.182, 5.198, 22.33], [-5.262, 4.753, 22.334], [-2.132, 7.417, 22.319], [2.719, 5.014, 22.493], [-0.355, 2.226, 22.638]]}}, {"contact_face": "(110)", "contact_strains_percent": [4.7, -2.0], "area_angstrom2": 66.8, "formula": "Al72Ga25N72Pt42", "electron_barrier_eV": 3.34, "hole_barrier_eV": 2.27, "interface_energy_J_per_m2": 1.78, "rough_electron_barrier_at_the_opposite_face_eV": 3.21, "k_mesh": [6, 2, 1], "largest_force_eV_per_angstrom": 0.093, "relaxation_settled": true, "thickest_mixed_layer_angstrom": 0.0, "contact_atoms": 67, "contact_atoms_over_3.6_angstrom_from_the_semiconductors": 50, "structure_from_the_learned_potential": {"lattice_angstrom": [[4.659, 2.69, 0.0], [-6.212, 10.759, 0.0], [-0.039, -1.841, 38.376]], "species": ["Ga", "Ga", "Ga", "Pt", "Pt", "Pt", "Pt", "Pt", "Pt", "Ga", "Ga", "Ga", "Pt", "Pt", "Pt", "Pt", "Pt", "Pt", "Al", "Al", "Al", "Al", "Al", "Al", "Al", "Al", "N", "N", "N", "N", "N", "N", "N", "N", "Al", "Al", "Al", "Al", "Al", "Al", "Al", "Al", "N", "N", "N", "N", "N", "N", "N", "N", "Al", "Al", "Al", "Al", "Al", "Al", "Al", "Al", "N", "N", "N", "N", "N", "N", "N", "N", "Al", "Al", "Al", "Al", "Al", "Al", "Al", "Al", "N", "N", "N", "N", "N", "N", "N", "N", "Al", "Al", "Al", "Al", "Al", "Al", "Al", "Al", "N", "N", "N", "N", "N", "N", "N", "N", "Al", "Al", "Al", "Al", "Al", "Al", "Al", "Al", "N", "N", "N", "N", "N", "N", "N", "N", "Al", "Al", "Al", "Al", "Al", "Al", "Al", "Al", "N", "N", "N", "N", "N", "N", "N", "N", "Al", "Al", "Al", "Al", "Al", "Al", "Al", "Al", "N", "N", "N", "N", "N", "N", "N", "N", "Al", "Al", "Al", "Al", "Al", "Al", "Al", "Al", "N", "N", "N", "N", "N", "N", "N", "N", "Ga", "Ga", "Ga", "Ga", "Ga", "Pt", "Pt", "Pt", "Pt", "Pt", "Pt", "Ga", "Ga", "Pt", "Pt", "Pt", "Pt", "Pt", "Pt", "Ga", "Ga", "Ga", "Pt", "Pt", "Pt", "Ga", "Ga", "Ga", "Pt", "Pt", "Pt", "Pt", "Pt", "Pt", "Ga", "Ga", "Ga", "Pt", "Pt", "Pt", "Pt", "Pt", "Pt", "Ga", "Ga", "Ga", "Pt", "Pt", "Pt"], "cartesian_positions_angstrom": [[-2.719, 8.017, -15.091], [-0.643, 4.43, -15.09], [1.434, 0.848, -15.077], [-0.362, 9.382, -15.196], [1.721, 5.787, -15.188], [3.811, 2.224, -15.15], [-2.797, 10.35, -14.027], [-0.72, 6.777, -14.021], [1.332, 3.193, -14.023], [1.472, 8.048, -13.244], [3.514, 4.422, -13.109], [-0.646, 11.627, -13.105], [-3.039, 7.819, -12.57], [1.059, 0.634, -12.563], [-0.987, 4.256, -12.565], [-0.73, 9.167, -12.452], [1.344, 5.571, -12.448], [3.31, 1.93, -12.406], [-3.125, 10.836, -10.337], [1.612, 2.634, -10.337], [-1.569, 8.107, -10.301], [0.017, 10.691, -10.297], [3.055, 5.429, -10.292], [4.622, 2.671, -10.282], [0.024, 5.349, -10.296], [-3.093, 5.379, -10.223], [-1.539, 6.285, -9.722], [-3.134, 9.013, -9.723], [0.028, 3.539, -9.723], [-1.525, 11.625, -9.685], [3.092, 3.627, -9.681], [0.022, 8.935, -9.618], [-4.683, 11.642, -9.638], [1.538, 6.306, -9.608], [-3.115, 8.981, -7.777], [0.009, 3.571, -7.776], [-1.546, 6.281, -7.767], [-1.55, 11.65, -7.761], [3.102, 3.593, -7.758], [-4.665, 11.652, -7.737], [0.002, 8.964, -7.715], [1.552, 6.278, -7.709], [-1.565, 8.07, -7.186], [-0.007, 5.368, -7.185], [-4.654, 8.075, -7.175], [4.649, 2.684, -7.18], [-3.103, 10.76, -7.177], [1.555, 2.691, -7.176], [-1.544, 2.691, -7.172], [-3.094, 5.387, -7.164], [-4.657, 8.075, -5.266], [-3.104, 10.759, -5.268], [1.558, 8.072, -5.258], [-1.559, 8.069, -5.27], [3.112, 5.378, -5.265], [-0.004, 5.374, -5.27], [-0.003, -0.003, -5.27], [1.554, 2.69, -5.267], [-1.554, 11.655, -4.684], [1.551, 0.895, -4.689], [-0.002, 8.966, -4.691], [-3.106, 8.967, -4.683], [1.552, 6.274, -4.691], [-1.55, 6.278, -4.684], [3.106, 3.586, -4.684], [0.002, 3.585, -4.682], [-1.553, 11.656, -2.781], [1.553, 0.897, -2.781], [0.0, 8.966, -2.781], [-3.106, 8.966, -2.781], [1.553, 6.276, -2.781], [-1.553, 6.276, -2.781], [3.106, 3.586, -2.781], [0.0, 3.586, -2.781], [-4.659, 8.069, -2.193], [-3.106, 10.759, -2.193], [1.553, 8.069, -2.193], [-1.553, 8.069, -2.193], [3.106, 5.38, -2.193], [0.0, 5.38, -2.193], [0.0, 0.0, -2.193], [1.553, 2.69, -2.193], [-4.659, 8.069, -0.294], [-3.106, 10.759, -0.294], [1.553, 8.069, -0.294], [-1.553, 8.069, -0.294], [3.106, 5.38, -0.294], [0.0, 5.38, -0.294], [0.0, 0.0, -0.294], [1.553, 2.69, -0.294], [-1.553, 11.656, 0.294], [1.553, 0.897, 0.294], [0.0, 8.966, 0.294], [-3.106, 8.966, 0.294], [1.553, 6.276, 0.294], [-1.553, 6.276, 0.294], [3.106, 3.586, 0.294], [0.0, 3.586, 0.294], [-1.553, 11.656, 2.193], [1.553, 0.897, 2.193], [0.0, 8.966, 2.193], [-3.106, 8.966, 2.193], [1.553, 6.276, 2.193], [-1.553, 6.276, 2.193], [3.106, 3.586, 2.193], [0.0, 3.586, 2.193], [-4.659, 8.069, 2.781], [-3.106, 10.759, 2.781], [1.553, 8.069, 2.781], [-1.553, 8.069, 2.781], [3.106, 5.38, 2.781], [0.0, 5.38, 2.781], [0.0, 0.0, 2.781], [1.553, 2.69, 2.781], [-4.656, 8.064, 4.677], [-3.109, 10.757, 4.676], [1.558, 8.066, 4.683], [-1.55, 8.065, 4.679], [3.106, 5.385, 4.683], [0.004, 5.381, 4.683], [-0.002, 0.004, 4.677], [1.551, 2.694, 4.679], [-1.554, 11.655, 5.252], [1.551, 0.901, 5.27], [0.004, 8.958, 5.271], [-3.103, 8.961, 5.269], [1.552, 6.275, 5.29], [-1.549, 6.273, 5.285], [3.101, 3.592, 5.271], [-0.0, 3.591, 5.285], [-1.558, 11.652, 7.136], [0.008, 8.95, 7.166], [3.096, 3.601, 7.167], [-3.105, 8.956, 7.165], [1.545, 0.902, 7.165], [-1.544, 6.274, 7.186], [0.003, 3.594, 7.187], [1.559, 6.28, 7.197], [-0.012, 10.746, 7.729], [4.642, 2.685, 7.729], [-3.108, 10.758, 7.735], [-1.548, 8.067, 7.78], [-3.092, 5.382, 7.789], [-1.544, 2.7, 7.79], [1.554, 2.693, 7.781], [0.006, 5.382, 7.815], [-0.046, 10.724, 9.61], [4.607, 2.664, 9.61], [-3.1, 10.76, 9.616], [-1.529, 8.072, 9.682], [1.568, 2.705, 9.684], [-3.088, 5.398, 9.7], [-1.526, 2.692, 9.701], [0.014, 5.385, 9.723], [-3.143, 8.954, 10.152], [-4.686, 11.625, 10.151], [-1.566, 11.645, 10.193], [0.017, 8.96, 10.237], [1.578, 6.289, 10.272], [3.111, 3.6, 10.237], [-1.534, 6.301, 10.308], [0.032, 3.587, 10.309], [-3.559, 8.902, 11.992], [-4.945, 11.287, 11.991], [1.564, 6.285, 12.24], [-1.745, 6.445, 12.301], [0.048, 3.338, 12.304], [0.397, 8.637, 12.37], [3.016, 4.094, 12.37], [-1.372, 11.752, 12.37], [-0.104, 5.322, 13.744], [1.914, 1.935, 13.775], [-2.019, 8.76, 13.778], [-0.172, 0.469, 14.226], [-4.335, 7.689, 14.228], [0.373, 7.937, 14.997], [2.398, 4.417, 14.998], [-1.75, 11.542, 15.014], [-4.062, 10.205, 15.464], [0.014, 3.069, 15.46], [-1.989, 6.548, 15.466], [2.258, 1.94, 16.345], [0.221, 5.506, 16.303], [-1.854, 9.057, 16.349], [-0.154, 0.509, 16.901], [-2.249, 4.077, 16.819], [-4.292, 7.672, 16.904], [-0.326, 2.825, 17.972], [-2.377, 6.367, 17.978], [-4.454, 9.977, 17.992], [1.963, 4.133, 17.757], [-0.098, 7.695, 17.752], [-2.193, 11.285, 17.763], [1.653, 1.564, 19.073], [-0.396, 5.148, 19.061], [-2.469, 8.714, 19.073], [3.989, 2.899, 19.478], [1.93, 6.489, 19.442], [-0.157, 10.081, 19.481], [1.959, 4.114, 20.476], [-0.1, 7.709, 20.469], [-2.195, 11.29, 20.493], [-0.386, 2.788, 20.646], [-2.426, 6.345, 20.655], [-4.518, 9.936, 20.649], [1.888, 1.676, 21.792], [-0.191, 5.265, 21.781], [-2.264, 8.868, 21.79], [4.176, 3.006, 22.139], [2.085, 6.579, 22.163], [0.031, 10.173, 22.139]]}, "structure_relaxed_in_r2scan": {"lattice_angstrom": [[4.659, 2.69, 0.0], [-6.212, 10.759, 0.0], [-0.033, -1.838, 38.456]], "species": ["Ga", "Ga", "Ga", "Pt", "Pt", "Pt", "Pt", "Pt", "Pt", "Ga", "Ga", "Ga", "Pt", "Pt", "Pt", "Pt", "Pt", "Pt", "Al", "Al", "Al", "Al", "Al", "Al", "Al", "Al", "N", "N", "N", "N", "N", "N", "N", "N", "Al", "Al", "Al", "Al", "Al", "Al", "Al", "Al", "N", "N", "N", "N", "N", "N", "N", "N", "Al", "Al", "Al", "Al", "Al", "Al", "Al", "Al", "N", "N", "N", "N", "N", "N", "N", "N", "Al", "Al", "Al", "Al", "Al", "Al", "Al", "Al", "N", "N", "N", "N", "N", "N", "N", "N", "Al", "Al", "Al", "Al", "Al", "Al", "Al", "Al", "N", "N", "N", "N", "N", "N", "N", "N", "Al", "Al", "Al", "Al", "Al", "Al", "Al", "Al", "N", "N", "N", "N", "N", "N", "N", "N", "Al", "Al", "Al", "Al", "Al", "Al", "Al", "Al", "N", "N", "N", "N", "N", "N", "N", "N", "Al", "Al", "Al", "Al", "Al", "Al", "Al", "Al", "N", "N", "N", "N", "N", "N", "N", "N", "Al", "Al", "Al", "Al", "Al", "Al", "Al", "Al", "N", "N", "N", "N", "N", "N", "N", "N", "Ga", "Ga", "Ga", "Ga", "Ga", "Pt", "Pt", "Pt", "Pt", "Pt", "Pt", "Ga", "Ga", "Pt", "Pt", "Pt", "Pt", "Pt", "Pt", "Ga", "Ga", "Ga", "Pt", "Pt", "Pt", "Ga", "Ga", "Ga", "Pt", "Pt", "Pt", "Pt", "Pt", "Pt", "Ga", "Ga", "Ga", "Pt", "Pt", "Pt", "Pt", "Pt", "Pt", "Ga", "Ga", "Ga", "Pt", "Pt", "Pt"], "cartesian_positions_angstrom": [[-2.839, 7.927, -15.131], [-0.783, 4.369, -15.129], [1.318, 0.783, -15.14], [-0.45, 9.305, -15.314], [1.606, 5.749, -15.313], [3.694, 2.154, -15.276], [-2.906, 10.282, -14.069], [-0.813, 6.724, -14.042], [1.224, 3.135, -14.067], [1.309, 7.951, -13.06], [3.432, 4.352, -13.054], [-0.737, 11.59, -13.054], [-3.148, 7.739, -12.62], [0.988, 0.594, -12.642], [-1.104, 4.191, -12.618], [-0.876, 9.135, -12.523], [1.24, 5.466, -12.522], [3.24, 1.885, -12.451], [-3.101, 10.84, -10.34], [1.625, 2.652, -10.34], [-1.537, 8.134, -10.319], [0.039, 10.692, -10.299], [3.068, 5.449, -10.296], [4.634, 2.678, -10.311], [0.063, 5.364, -10.316], [-3.065, 5.4, -10.128], [-1.498, 6.31, -9.708], [-3.109, 9.019, -9.71], [0.045, 3.559, -9.71], [-1.503, 11.635, -9.686], [3.111, 3.642, -9.685], [0.044, 8.952, -9.583], [-4.667, 11.65, -9.65], [1.564, 6.32, -9.578], [-3.1, 8.988, -7.79], [0.022, 3.581, -7.79], [-1.519, 6.297, -7.771], [-1.534, 11.658, -7.781], [3.116, 3.602, -7.78], [-4.654, 11.659, -7.761], [0.015, 8.977, -7.709], [1.57, 6.284, -7.706], [-1.551, 8.082, -7.17], [0.01, 5.375, -7.169], [-4.641, 8.088, -7.164], [4.661, 2.692, -7.179], [-3.091, 10.77, -7.177], [1.57, 2.697, -7.176], [-1.528, 2.696, -7.162], [-3.073, 5.399, -7.154], [-4.651, 8.082, -5.268], [-3.098, 10.765, -5.277], [1.568, 8.079, -5.259], [-1.553, 8.076, -5.269], [3.121, 5.38, -5.267], [0.005, 5.377, -5.268], [0.003, 0.002, -5.278], [1.562, 2.694, -5.276], [-1.548, 11.66, -4.679], [1.557, 0.899, -4.685], [0.006, 8.972, -4.684], [-3.1, 8.974, -4.676], [1.561, 6.279, -4.684], [-1.541, 6.283, -4.675], [3.112, 3.588, -4.679], [0.01, 3.588, -4.676], [-1.553, 11.656, -2.781], [1.553, 0.897, -2.781], [0.0, 8.966, -2.781], [-3.106, 8.966, -2.781], [1.553, 6.276, -2.781], [-1.553, 6.276, -2.781], [3.106, 3.586, -2.781], [0.0, 3.586, -2.781], [-4.659, 8.069, -2.193], [-3.106, 10.759, -2.193], [1.553, 8.069, -2.193], [-1.553, 8.069, -2.193], [3.106, 5.38, -2.193], [0.0, 5.38, -2.193], [0.0, 0.0, -2.193], [1.553, 2.69, -2.193], [-4.659, 8.069, -0.294], [-3.106, 10.759, -0.294], [1.553, 8.069, -0.294], [-1.553, 8.069, -0.294], [3.106, 5.38, -0.294], [0.0, 5.38, -0.294], [0.0, 0.0, -0.294], [1.553, 2.69, -0.294], [-1.553, 11.656, 0.294], [1.553, 0.897, 0.294], [0.0, 8.966, 0.294], [-3.106, 8.966, 0.294], [1.553, 6.276, 0.294], [-1.553, 6.276, 0.294], [3.106, 3.586, 0.294], [0.0, 3.586, 0.294], [-1.553, 11.656, 2.193], [1.553, 0.897, 2.193], [0.0, 8.966, 2.193], [-3.106, 8.966, 2.193], [1.553, 6.276, 2.193], [-1.553, 6.276, 2.193], [3.106, 3.586, 2.193], [0.0, 3.586, 2.193], [-4.659, 8.069, 2.781], [-3.106, 10.759, 2.781], [1.553, 8.069, 2.781], [-1.553, 8.069, 2.781], [3.106, 5.38, 2.781], [0.0, 5.38, 2.781], [0.0, 0.0, 2.781], [1.553, 2.69, 2.781], [-4.658, 8.063, 4.681], [-3.111, 10.756, 4.678], [1.557, 8.066, 4.686], [-1.551, 8.064, 4.682], [3.105, 5.384, 4.686], [0.003, 5.38, 4.686], [-0.004, 0.002, 4.681], [1.55, 2.693, 4.682], [-1.556, 11.653, 5.248], [1.55, 0.899, 5.265], [0.002, 8.958, 5.266], [-3.105, 8.961, 5.264], [1.552, 6.275, 5.284], [-1.549, 6.273, 5.28], [3.1, 3.592, 5.266], [-0.0, 3.591, 5.28], [-1.564, 11.648, 7.138], [0.006, 8.949, 7.167], [3.095, 3.598, 7.167], [-3.108, 8.954, 7.166], [1.543, 0.899, 7.166], [-1.543, 6.273, 7.188], [0.003, 3.594, 7.188], [1.559, 6.278, 7.195], [-0.016, 10.746, 7.715], [4.641, 2.681, 7.715], [-3.113, 10.754, 7.735], [-1.551, 8.068, 7.767], [-3.093, 5.381, 7.773], [-1.544, 2.698, 7.773], [1.554, 2.69, 7.767], [0.008, 5.382, 7.805], [-0.053, 10.719, 9.602], [4.598, 2.662, 9.603], [-3.118, 10.75, 9.629], [-1.534, 8.071, 9.681], [1.565, 2.702, 9.682], [-3.09, 5.401, 9.69], [-1.525, 2.69, 9.69], [0.015, 5.386, 9.729], [-3.154, 8.944, 10.147], [-4.7, 11.622, 10.147], [-1.575, 11.641, 10.178], [0.016, 8.958, 10.214], [1.587, 6.294, 10.255], [3.108, 3.602, 10.214], [-1.537, 6.303, 10.287], [0.033, 3.584, 10.287], [-3.584, 8.808, 11.992], [-5.028, 11.315, 11.992], [1.591, 6.297, 12.221], [-1.755, 6.437, 12.289], [0.04, 3.326, 12.289], [0.381, 8.708, 12.374], [3.073, 4.043, 12.374], [-1.396, 11.744, 12.341], [-0.074, 5.334, 13.684], [1.966, 1.903, 13.78], [-2.025, 8.818, 13.781], [-0.116, 0.499, 14.295], [-4.281, 7.716, 14.298], [0.385, 7.973, 15.0], [2.441, 4.411, 15.0], [-1.758, 11.534, 14.972], [-4.084, 10.191, 15.527], [0.038, 3.067, 15.48], [-1.981, 6.564, 15.48], [2.263, 1.964, 16.367], [0.247, 5.519, 16.233], [-1.823, 9.042, 16.368], [-0.154, 0.521, 16.95], [-2.23, 4.088, 16.749], [-4.281, 7.67, 16.952], [-0.319, 2.848, 17.994], [-2.349, 6.363, 17.995], [-4.452, 9.978, 18.042], [1.94, 4.181, 17.74], [-0.065, 7.652, 17.739], [-2.204, 11.277, 17.722], [1.679, 1.583, 19.082], [-0.444, 5.119, 19.147], [-2.442, 8.727, 19.082], [4.014, 2.922, 19.517], [1.922, 6.484, 19.405], [-0.118, 10.08, 19.518], [1.976, 4.142, 20.439], [-0.078, 7.703, 20.438], [-2.165, 11.301, 20.443], [-0.334, 2.754, 20.724], [-2.436, 6.398, 20.724], [-4.49, 9.954, 20.7], [1.844, 1.658, 21.844], [-0.239, 5.236, 21.842], [-2.298, 8.831, 21.844], [4.106, 2.96, 22.148], [2.051, 6.559, 22.098], [-0.041, 10.137, 22.149]]}}], "notes_on_the_results": {"notes": ["the search could add or remove atoms at the chemical potentials given, as if from a reservoir, and the interface energy includes what that gained; had the two crystals been their only source, with pure elements left over, the same cells would give 1.65 J/m², or less if those elements reacted in turn"]}, "run_times": ["structure search with the learned potential PET-MAD, 3 runs (189 to 224 atoms): 1,312 to 1,604 s each on 16 vCPUs (AMD EPYC).", "r²SCAN relaxation in our DFT code, 3 runs (189 to 224 atoms): 236 to 793 s each on 16 vCPUs (AMD EPYC, Intel Xeon).", "r²SCAN single point in our DFT code (224 atoms): 2,606 s on 16 vCPUs (AMD EPYC).", "r²SCAN single point in our DFT code, 2 runs (189 to 211 atoms): 190 to 239 s each on 16 vCPUs (AMD EPYC)."]}